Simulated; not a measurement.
{"formula": "CdSiAs2", "space_group": "I-42d", "property": "self-trapping of a carrier as a small polaron", "of": {"carrier": "hole"}, "method": {"name": "r²SCAN supercell at one k-point, searched from several distortions in PBEsol, with the carrier's self-interaction avoided by taking its energy from an orbital of the distorted, neutral cell and its forces from a run with a twentieth of it", "program": "VASP 6.6.1, with our DFT code for the permittivities", "known_error": "In 34 cases in oxides and halides, of which only three were free holes, it agreed with measurement on whether a carrier traps itself."}, "caution": "Some of these results are doubtful; see the notes after them.", "structure": {"cell": {"a": 5.918, "c": 10.937}, "sites": [["Cd", "4a", 0, 0, 0], ["Si", "4b", 0, 0, 0.5], ["As", "8d", 0.2905, 0.25, 0.125]], "relaxed_in": "r²SCAN", "starting_structure": "a calculated one from the Materials Project"}, "values": {"trapping_energy_eV": 0.0}, "ground_state": {"method": "r²SCAN", "program": "our DFT code", "energy_above_hull_meV_per_atom": 0, "magnetic_order": "none"}, "notes_on_the_results": {"notes": ["The supercell has 48 atoms, and its images lie 10.8 Å apart. In that cell, at one mean-value k-point, away from Γ, VASP relaxed one starting distortion with PBEsol, in which it never bound the hole, and then that one with r²SCAN. In r²SCAN, at that k-point, the undistorted cell's highest filled orbital is 79% on As and 19% on Cd, counting only what lies within spheres about the atoms.", "No self-trapped hole was found. From the likeliest starting structure it spread too far to count as localised in both functionals, even when the forces that it exerts on the atoms were artificially increased. So the trapping energy is given as 0. A large polaron, wider than the cell, isn't ruled out.", "A starting distortion around a single atom was calculated for As, and for no other element. The valence-band top is mixed with Cd's 4d levels, which r²SCAN puts too high. That favours a free hole, so a hole that would trap itself may have been missed.", "The remaining notes are on the crystal's structure and ground state.", "At its size, the gap in r²SCAN is typically 20 to 40% too narrow, by our tests, and can be under half the real one."]}, "run_times": {"this_property": ["Our DFT code, r²SCAN single point (8 atoms, 75 k-points): 4 s on 4 vCPUs (AMD EPYC).", "Our DFT code, r²SCAN DFPT Γ-point phonons, permittivity and Born charges with their ground state (8 atoms, 147 k-points, 147-point k-mesh for the density and further k-points of its own for the field's response): 3.1 min on 4 vCPUs (Intel Xeon 6975P-C).", "pydefect, finite-size charge corrections: 2 s on 4 vCPUs (AMD EPYC)."]}}